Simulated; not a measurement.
{"formula": "C8H24La2O20P4", "space_group": "P-1", "property": "refractive index and optical absorption", "method": {"name": "r²SCAN+rVV10 by independent particles, moved to HSE06's gap, without excitons, local fields, phonons or spin–orbit coupling", "program": "dft", "known_error": "In our tests on 54 crystals with direct gaps over 1.2 eV, it missed the refractive index measured below the gap by 3% on average, while Abbe numbers were about a quarter too high, and absorption near the edge was often only half the measured."}, "notes": ["Local fields would lower the index and the absorption most for light polarised perpendicular to its layers. In our tests on four layered semiconductors, that index less the one within the layers was 0.2 to 0.6 too high, so a large birefringence may be half the real one, and a small one many times too small or of the wrong sign. r²SCAN+rVV10 misplaces the f levels of La, so the transitions from or to them are unreliable.", "Coordinates of k are in the reciprocal axes of the conventional cell.", "The remaining notes are on the crystal's structure and ground state.", "The gap in r²SCAN+rVV10 is typically 20 to 30% too narrow, by our tests."], "structure": {"cell": {"a": 6.216, "b": 9.733, "c": 10.36, "alpha": 98.67, "beta": 103.69, "gamma": 108.49}, "sites": [["La", "2i", 0.2371, 0.0268, 0.339], ["H", "2i", 0.0905, 0.6762, 0.7957], ["H", "2i", 0.1078, 0.3627, 0.343], ["H", "2i", 0.2155, 0.2271, 0.1024], ["H", "2i", 0.092, 0.5179, 0.6603], ["H", "2i", 0.0902, 0.3351, 0.8599], ["H", "2i", 0.1604, 0.4918, 0.0863], ["H", "2i", 0.2708, 0.9152, 0.8729], ["H", "2i", 0.2548, 0.7746, 0.5237], ["H", "2i", 0.3188, 0.8512, 1.0043], ["H", "2i", 0.4178, 0.1626, 0.1171], ["H", "2i", 0.3477, 0.6655, 0.5978], ["H", "2i", 0.4087, 0.6355, 0.2983], ["C", "2i", 0.2708, 0.4065, 0.9205], ["C", "2i", 0.3096, 0.4957, 0.0482], ["C", "2i", 0.4311, 0.3169, 0.7321], ["C", "2i", 0.4616, 0.41, 0.8701], ["P", "2i", 0.1826, 0.3139, 0.5961], ["P", "2i", 0.4073, 0.1255, 0.733], ["O", "2i", 0.0356, 0.4095, 0.2761], ["O", "2i", 0.0475, 0.7793, 0.3819], ["O", "2i", 0.1903, 0.0487, 0.7763], ["O", "2i", 0.2075, 0.2598, 0.4572], ["O", "2i", 0.1993, 0.4793, 0.6102], ["O", "2i", 0.2669, 0.1527, 0.1375], ["O", "2i", 0.3051, 0.8328, 0.9055], ["O", "2i", 0.3617, 0.8747, 0.1735], ["O", "2i", 0.3672, 0.7699, 0.6058], ["O", "2i", 0.388, 0.0534, 0.5861]], "relaxed_in": "r²SCAN+rVV10", "starting_structure": "a measured one from the Crystallography Open Database"}, "values": {"refractive_index_at_long_wavelengths": 1.67, "electronic_permittivity": 2.77, "refractive_index_at_589_nm": 1.69, "refractive_index_at_589_nm_by_polarisation": {"at 28° from b": 1.62, "nearly perpendicular to the bc plane": 1.7, "at 37° from c": 1.74}, "birefringence_at_long_wavelengths": 0.105, "birefringence_at_589_nm": 0.122, "abbe_number": 41, "onset_of_direct_absorption_at_1_per_μm_eV": 5.35, "onset_above_band_gap_eV": 0.01, "onset_of_direct_absorption_at_10_per_μm_eV": 5.35, "direct_absorption_at_589_nm_per_μm": 0, "efficiency_of_an_ideal_solar_cell_0.5_μm_thick_by_direct_absorption_percent": 0.0}, "ground_state": {"method": "r²SCAN+rVV10", "program": "dft", "energy_above_hull_meV_per_atom": 81, "magnetic_order": "none"}, "notes_on_the_results": {"notes": ["Every transition is moved up by 0.81 eV, which makes the least direct gap 5.35 eV, as in HSE06. That is also its band gap, to within 0.02 eV.", "The transition across r²SCAN+rVV10's least direct gap, at the zone-boundary point k = (0, 0.5, −0.5), is allowed: its Kane energy 2|p|²/m is 1.85 eV, as a mean over polarisations.", "Some polarisation reaches 1 per μm at 5.35 eV, and at 6.48 eV all of them do, a spread of 1.14 eV. The first polarisation lies at 38° from c and the last at 33° from b, 88° apart. In between, the strongest absorption falls back to 0.05 per μm, at 5.66 eV.", "Up to 12 eV, the mean ε₂, smoothed, has peaks of 3.2 at 5.5 eV, 2.6 at 6.1 eV, 0.74 at 7.5 eV and 2.9 at 11.0 eV.", "The onsets share the error of HSE06's gap. In our tests on crystals other than halides to which it gave 4 to 6 eV, HSE06 missed 14 measured band gaps by 0.4 eV on average, nearly always too narrow, and 28 edges of absorption by as much, either way."]}, "run_times": {"this_property": ["HSE06 single point with band energies (58 atoms, 12 k-points, bands at 6 k-points): 46 s on 16 vCPUs (AMD EPYC).", "r²SCAN+rVV10 single point with independent-particle optics, 2 runs (58 atoms, 40 k-points): 45 s (1 k-point for the optics, 117 empty bands) and 18 min (162 empty bands) on 16 vCPUs (AMD EPYC).", "Together these used 5.1 vCPU-hours."]}}